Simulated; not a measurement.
{"formula": "Sr3BiGaO6", "space_group": "P2_1/c", "property": "spin–orbit splittings at the band edges", "method": {"name": "r²SCAN with spin–orbit coupling", "program": "dft", "known_error": "In our tests on 11 semiconductors with no atom heavier than tellurium, r²SCAN's split-off energies were typically 5% under the measured ones (in Carrier and Wei, arXiv:cond-mat/0403409), while its gaps are usually too narrow, and its spin splittings have had only one test against measurement (Sakano et al., arXiv:1205.3005)."}, "notes": ["The bands, and so the gap, were made self-consistent with spin–orbit coupling, with no atom moved.", "The crystal has an inversion, which with time reversal keeps every level twofold, so no band's spins are split.", "Coordinates of k are in the reciprocal axes of the conventional cell.", "The remaining notes are on the crystal's structure and ground state.", "With spin–orbit coupling a gap in r²SCAN is usually too narrow, so it needn't be nearer the real one than the gap without."], "caution": "The crystal's structure or ground state is in some doubt; see the notes after the results.", "structure": {"cell": {"a": 5.327, "b": 23.717, "c": 7.536, "beta": 134.71}, "sites": [["Sr", "4e", 0.233, 0.1736, 0.2284], ["Sr", "4e", 0.236, 0.1744, 0.7297], ["Sr", "4e", 0.2543, 0.5574, 0.2625], ["Bi", "4e", 0.2573, 0.559, 0.7443], ["Ga", "4e", 0.2659, 0.7395, 0.2699], ["O", "4e", 0.1542, 0.063, 0.1478], ["O", "4e", 0.2333, 0.2492, 0.9795], ["O", "4e", 0.2621, 0.6571, 0.2655], ["O", "4e", 0.2662, 0.7494, 0.5202], ["O", "4e", 0.2817, 0.6462, 0.782], ["O", "4e", 0.3297, 0.052, 0.7435]], "relaxed_in": "r²SCAN", "starting_structure": "a guess, made by putting other elements into another crystal's structure, and relaxing or resizing it with learned potentials"}, "values": {"r²SCAN_gap_without_the_coupling_eV": 2.54, "r²SCAN_gap_with_the_coupling_eV": 2.3, "valence_top_at": "Γ", "conduction_bottom_at": "near k = (0.47, 0, −0.02)", "valence_spin_splitting_meV": 0, "valence_spin_splitting_coefficient_α_eV_Å": 0, "conduction_spin_splitting_meV": 0, "conduction_spin_splitting_coefficient_α_eV_Å": 0}, "ground_state": {"method": "r²SCAN", "program": "dft", "energy_above_hull_meV_per_atom": 0, "magnetic_order": "none"}, "notes_on_the_results": {"notes": ["Without the coupling, neither edge is a threefold level that lies clear of the other bands, so no split-off energy is given.", "The remaining notes are on the crystal's structure and ground state.", "The ground state's band edges weren't searched for again with spin–orbit coupling, so its gap with that may be too wide.", "Without spin–orbit coupling, a wide gap in r²SCAN of an oxide of Bi is typically within about 10% of the measured edge of absorption."]}, "run_times": {"this_property": ["r²SCAN+SOC single point with band energies (44 atoms, 18 k-points, with a search for the band edges over many further k-points): 53 s on 16 vCPUs (AMD EPYC)."]}}